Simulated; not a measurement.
{"formula": "Nb3Zn", "space_group": "Pm-3m", "property": "plasma frequency and Fermi velocity", "method": {"name": "r²SCAN", "program": "The DFT code and BoltzTraP2 26.3.1", "known_error": "In our tests on 28 metals, its plasma frequencies missed the measured ones by 13% in the median and were mostly too high, most of all in the magnets Fe and FeSn, at 1.7 and 2.6 times the measured."}, "notes": ["BoltzTraP2 interpolated the bands from 140 irreducible k-points. The sums over the Fermi surface are at 300 K, without spin–orbit coupling. The plasma frequency is Drude's, unscreened. All electrons are taken to have one mean free path λ, which isn't calculated. Correlations that make electrons heavier are left out."], "values": {"plasma_frequency_eV": 6.32, "rms_fermi_velocity_1e5_m_per_s": 4.41, "resistivity_times_mean_free_path_1e-16_ohm_m2": 6.1}, "structure": {"cell": {"a": 4.08}, "sites": [["Nb", "3c", 0, 0.5, 0.5], ["Zn", "1a", 0, 0, 0]], "relaxed_in": "r²SCAN", "starting_structure": "a calculated one from the Alexandria database"}, "ground_state": {"method": "r²SCAN", "program": "dft", "energy_above_hull_meV_per_atom": 104, "magnetic_order": "none"}, "notes_on_the_results": {"notes": ["On their own k-mesh, these sums have 1.34 states per eV and atom at the Fermi level."]}, "run_times": {"this_property": ["r²SCAN single point with band energies, 3 runs (4 atoms, 686 k-points): from 6 s (bands at 55 k-points) to 10 s (bands at 320 k-points) on 4 vCPUs (Intel Xeon), summing to 23 s.", "BoltzTraP2, band interpolation and Boltzmann transport, 2 runs (4 atoms, 7 bands): 7 s (140 irreducible k-points) and 8 s (55 irreducible k-points) on 4 vCPUs (Intel Xeon).", "Together these used 2.5 vCPU-minutes."]}}